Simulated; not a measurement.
{"formula": "Ni3ZnC", "space_group": "Pm-3m", "property": "electric field gradients and quadrupole couplings", "method": {"name": "r²SCAN", "program": "our DFT code", "known_error": "In our tests on 74 crystals, 83 quadrupole couplings of various elements lay typically 10% from the measured ones, and within 25% four times in five, though small ones can be far off."}, "notes": ["The gradients are for atoms at rest. Vzz is the tensor's principal value of largest size. A coupling is the size of eQVzz/h, for the isotope's tabulated quadrupole moment Q (Stone, IAEA, INDC(NDS)-0833, 2021).", "The gradient at Ni is less sure than the known error says. In our repeats of gradients over 0.3 × 10²¹ V/m² that passed our other checks, our DFT code's and VASP's sizes differed by over a quarter at 17 of 48 sites of Ni and 12 of 44 of Ir, against 4% of all others."], "values": {"sites": {"Ni": {"Vzz_1e21_V_per_m2": 2.08, "asymmetry": 0.0, "Vzz_axis": "along ⟨100⟩ (towards a neighbouring C)", "isotope": "61Ni", "quadrupole_coupling_size_MHz": 8.14, "highest_NQR_line_MHz": 4.07}, "Zn": {"Vzz_1e21_V_per_m2": 0.0}, "C": {"Vzz_1e21_V_per_m2": 0.0}}}, "structure": {"cell": {"a": 3.732}, "sites": [["Ni", "3c", 0, 0.5, 0.5], ["Zn", "1a", 0, 0, 0], ["C", "1b", 0.5, 0.5, 0.5]], "relaxed_in": "r²SCAN", "starting_structure": "a calculated one from the Materials Project"}, "ground_state": {"method": "r²SCAN", "program": "our DFT code", "energy_above_hull_meV_per_atom": 108, "magnetic_order": "none"}, "notes_on_the_results": {"notes": ["Among the atoms of Ni, Vzz lies along 3 different directions.", "By Löwdin's projections, Ni's d orbitals hold 8.85 electrons, and dxy + dx²−y² − (dxz + dyz)/2 − dz² is +0.44, with z along the axis of Vzz. These counts move charge from anions to cations, so they compare only between sites with like neighbours, and to about 0.03 electron. A positive imbalance makes Vzz more positive, but uneven p orbitals, which aren't counted, often outweigh it."]}, "run_times": {"this_property": ["Our DFT code, r²SCAN single point with electric field gradients, 2 runs (5 atoms): 7 s (3,456 k-points) and 12 s (8,788 k-points) on 4 vCPUs (AMD EPYC).", "Our DFT code, r²SCAN single point (5 atoms, 13×13×13 k-mesh): 6 s on 4 vCPUs (AMD EPYC).", "Together these used 1.7 vCPU-minutes."]}}